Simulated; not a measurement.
{"what": "the F 1s, Ga 2p, Al 2p and O 1s XPS lines at a defect", "defect": "a dangling bond on Ga, backed by three N", "passivant": "F", "place": "0.8 Å into the Al₀.₂₅Ga₀.₇₅N from interface 1, the Ga face, (0001), of Al₀.₂₅Ga₀.₇₅N under Al₂O₃", "stack": "Al₂O₃ on Al₀.₂₅Ga₀.₇₅N(0001)", "series": ["XPS lines: one dangling bond's passivants (at H159, a dangling bond on Ga, backed by three N) in a stack of Al₂O₃ on Al₀.₂₅Ga₀.₇₅N(0001), by the passivant"], "model": "The clean cell has 285 atoms and is 11.5 × 11.5 Å in the plane. It repeats 13 Å of Al₀.₂₅Ga₀.₇₅N and 11 Å of amorphous Al₂O₃, with no vacuum. The cell is a periodic stack of 13 Å of Al₀.₂₅Ga₀.₇₅N(0001), at GaN's r²SCAN lattice in the plane, and 11 Å of amorphous Al₂O₃, of about 3.2 g/cm³. The alloy's Al atoms lie at random, while its band edges are those of an ordered crystal. The channel's two faces have 12 N–Al, 10 Ga–O, 4 Al–O, 3 N–H and 1 Ga–H bonds. The film has just enough oxygen to close every shell. The learned potentials NEP89 and PET-MAD melted the film and cooled it over about 110 ps, with restraints that kept the faces' chosen bonds, the layers and a small dipole, and hindered its crystallising. It was chosen from several such quenches for a clean gap and a weak field in the channel, in r²SCAN, as Al₂O₃ on GaN(0001), whose elements were then changed. r²SCAN made and undid 24 defects in it, to let it settle, and relaxed its atoms and its period. A real interface has many local structures, and this is only one model. The disorder of so small a cell leaves a built-in field of about 0.6 V/nm in the film, in HSE06, which shifts its levels with depth. The Al₂O₃ has partly ordered, following the crystal, with its O in five planes, so it is no true glass, though its band edges are taken as the glass's.", "method": "XPS binding energies by ΔSCF in VASP 6.6.1, with plane waves to 420 eV and PAW potentials, in the screened hybrid HSE06, the meta-GGA r²SCAN and the GGA PBEsol, each self-consistent. A binding energy is the total energy with one core electron taken from one atom, less the ground state's, with the atoms held. The valence electrons relax about the hole. The hole is spherical and has no spin, and the other core electrons are frozen, so there are no multiplets, spin–orbit splittings, satellites or widths. The structures were relaxed beforehand in our DFT code's HSE06. The runs have the one k-point (¼, ¼, ¼). The electron leaves the cell, and the hole's periodic images are removed by this study's own solution of Komsa and Pasquarello's model, with the layers' calculated optical permittivities. That leaves a lone hole at its nearest interface, with the thick layer on each side going on for ever, and with any layer of under 8.5 Å between them as it is. No layer has free carriers. The defect has the lowest form that a search found near its site, from starts that were built by rule or proposed by learned potentials. It's named as it was built, and its bonds show what it became. Only a few of the added and near atoms have a hole. Most near ones were picked for a bond to an added atom or for the largest change of their potential in our DFT code, so they aren't typical. Each charge has the spin that a search for lower electronic states found in our DFT code, and keeps it with the hole. Of the charges that stayed at the defect, those given are up to three that HSE06 has lowest as the Fermi level crosses the gap of Al₀.₂₅Ga₀.₇₅N, with the one at its top, and the neutral one of a bare O vacancy. None under −4 was tried, and those over +4 only for some impurities and added protons. The defect's own images are removed by that model too, with static permittivities, and its cell is lined up with the clean stack at the far atoms. The PAW files are Al_GW, F, Ga_d, H, N and O. VASP's warning from BRMIX comes once, as a charged cell's run starts from neutral atoms' densities, and is harmless there. Where mixing didn't settle, a run went on by direct minimisation, and any error from FEXCP is that first try's.", "known_errors": "Against measurements, this study's HSE06 values (r²SCAN's at metals) were off on average by 0.32 eV (28.4%) in 55 shifts of atoms at interfaces or defects (with the right sign in 50 of the 51 of 0.3 eV or more), 0.33 eV (12.1%) in 16 shifts between layers (with the right sign in 16 of the 16 of 0.3 eV or more) and 0.42 eV (42% of a typical shift of 1 eV) in 38 lines counted from another element's or from a metal's Fermi level. Our marks are 25% with nine right signs in ten for each of the first two groups, and 0.5 eV for the third. By those, the first misses. Without GeO₂'s values, whose miss led us to change Ge's PAW file, the first group was 0.29 eV (26.6%) off, and the first misses. 49 more measured values have no calculated one. A measured peak's assignment to a bonding is itself often inferred, and some were measured on another shell, as Ga's and Ge's 3d. Of the shifts in the first two groups, Ga's 6 were 0.39 eV (55%) off, too small; O's 12 were 0.50 eV (32.1%) off. As a test of the frozen core, HSE06's shifts between gas molecules were set against all-electron ΔSCF in PySCF: F 1s was, on average over 9 shifts, 0.05 eV (3%) off, mostly too large; Ga 2p was, on average over 2 shifts, 0.08 eV (5%) too large; Al 2p was, on average over 2 shifts, 0.15 eV (12%) off; O 1s was, on average over 15 shifts, 0.02 eV (1%) off. In r²SCAN, a cell of twice the area moved six shifts in three clean stacks by up to 0.04 eV (4% of a shift of 1 eV), and a 4 × 4 mesh of k-points by up to 0.01. A shift between two layers includes this model's interface dipole. Its error can only be judged from the band offsets, which have the functional's own error too. In our DFT code's HSE06 its barrier for holes from Al₀.₂₅Ga₀.₇₅N into amorphous Al₂O₃, at its (0001) face, is 0.77 eV (77%) under the median of 2 laboratories' measurements. Over this study's defects the size checks average 0.02, 0.03 and 0.07 eV at charges 0, ±1 and ±2 (about 9, 3 and 6% of the initial-state changes), though far-reaching forms have none. At ±3 and ±4, where few have one, the correction for the defect's images averages 0.4 eV (25%). No higher charge has one, so those are the least sure. ", "conventions": "A shift is positive where the binding energy is higher, and counts from a layer's mean line in the clean stack: Ga 2p and Al 2p from that of the Al₀.₂₅Ga₀.₇₅N and O 1s from that of the amorphous Al₂O₃. A mean line is that of the layer's regular inner atoms, with their mean initial state and the mean screening of up to three of them. A shift's initial-state part is that of the core's Kohn–Sham level in the ground state, and its final-state part is the rest, which comes from how the hole is screened. Each binding energy is calculated as a difference from the same line in a gas, and put on an absolute scale by the measured F 1s at 694.23 eV in HF (as given in Huang, J. Chem. Theory Comput., 20, 7990, 2024), Al 2p at 79.33 eV in Al(C₅H₇O₂)₃ (as given in Schaaf, Lawrence Berkeley Laboratory preprint LBL-4176, 1975, on an old scale that is probably about 0.2 eV low) and O 1s at 539.9 eV in H₂O (as given in Huang, J. Chem. Theory Comput., 20, 7990, 2024). A shift uses no measured value. The valence edge of Al₀.₂₅Ga₀.₇₅N is its bulk's, at the layer's middle in the clean stack, in each functional's own bands, and a crystal's includes spin–orbit coupling. Its distance from this cell's last filled level is our DFT code's, with r²SCAN's for PBEsol. A measurement from the Fermi level is higher by that level's height over the edge. An IAO charge is an atom's charge in our DFT code's intrinsic atomic orbitals, in HSE06, without the hole. Atoms keep their numbers in the clean stack. A depth counts from the plane that divides two layers, which an interface's own atoms can lie on either side of. Interface 1 is the Ga face, (0001), of Al₀.₂₅Ga₀.₇₅N under Al₂O₃. Interface 2 is the N face, (000-1), of Al₀.₂₅Ga₀.₇₅N under Al₂O₃. Added atoms follow the last. A change is an atom's binding energy with the defect, less its own in the clean stack. Places in Å count from the defect's centre, with z across the layers.", "mean_lines_of_the_clean_stack": [{"line": "Al 2p", "layer": "Al₀.₂₅Ga₀.₇₅N", "inner_atoms": 11, "of_which_a_hole_counts_in_the_mean": 1, "shift_eV": "the zero", "Al 2p binding energy from the valence edge of Al₀.₂₅Ga₀.₇₅N, eV": {"HSE06": 71.44, "r²SCAN": 71.99, "PBEsol": 72.3}, "standard_deviation_of_their_initial_state_shifts_in_PBEsol_eV": 0.08, "slope_of_the_layer's_initial_state_shifts_along_z_in_PBEsol_eV_per_nm": -0.04, "part of the line that is screening by the other layers, in the continuum model, eV": 0.04}, {"line": "Ga 2p", "layer": "Al₀.₂₅Ga₀.₇₅N", "inner_atoms": 34, "of_which_a_hole_counts_in_the_mean": 1, "shift_eV": "the zero", "Ga 2p binding energy from the valence edge of Al₀.₂₅Ga₀.₇₅N, less that of gaseous GaCl₃ from the vacuum, eV": {"HSE06": -11.24, "r²SCAN": -10.66, "PBEsol": -10.32}, "standard_deviation_of_their_initial_state_shifts_in_PBEsol_eV": 0.05, "slope_of_the_layer's_initial_state_shifts_along_z_in_PBEsol_eV_per_nm": -0.04, "part of the line that is screening by the other layers, in the continuum model, eV": 0.03}, {"line": "Al 2p", "layer": "amorphous Al₂O₃", "inner_atoms": 27, "of_which_a_hole_counts_in_the_mean": 3, "shift_eV": {"HSE06": 1.28, "r²SCAN": 1.3, "PBEsol": 1.19}, "Al 2p binding energy from the valence edge of Al₀.₂₅Ga₀.₇₅N, eV": {"HSE06": 72.72, "r²SCAN": 73.29, "PBEsol": 73.49}, "standard_deviation_of_their_initial_state_shifts_in_PBEsol_eV": 0.39, "slope_of_the_layer's_initial_state_shifts_along_z_in_PBEsol_eV_per_nm": 0.51, "part of the line that is screening by the other layers, in the continuum model, eV": -0.08}, {"line": "O 1s", "layer": "amorphous Al₂O₃", "inner_atoms": 40, "of_which_a_hole_counts_in_the_mean": 3, "shift_eV": "the zero", "O 1s binding energy from the valence edge of Al₀.₂₅Ga₀.₇₅N, eV": {"HSE06": 528.96, "r²SCAN": 529.58, "PBEsol": 529.88}, "standard_deviation_of_their_initial_state_shifts_in_PBEsol_eV": 0.44, "slope_of_the_layer's_initial_state_shifts_along_z_in_PBEsol_eV_per_nm": 0.51, "part of the line that is screening by the other layers, in the continuum model, eV": -0.09}], "the_same_atoms_in_the_clean_stack": [{"atom": "Ga144", "place": "0.9 Å into the Al₀.₂₅Ga₀.₇₅N from interface 1", "bonds_angstrom": {"H159": 1.541, "N135": 1.971, "N126": 1.975, "N130": 1.982}, "iao_charge": 0.66, "Ga 2p shift, eV": {"HSE06": -0.21, "r²SCAN": -0.19, "PBEsol": -0.2}, "parts_of_PBEsol's_shift_eV": {"initial_state": -0.18, "final_state": -0.02}}, {"atom": "Al199", "place": "1.8 Å into the amorphous Al₂O₃ from interface 1", "bonds_angstrom": {"O261": 1.729, "O272": 1.798, "O160": 1.813, "O163": 1.874}, "iao_charge": 1.33, "Al 2p shift, eV": {"HSE06": 1.18, "r²SCAN": 1.19, "PBEsol": 1.08}, "parts_of_PBEsol's_shift_eV": {"initial_state": 0.45, "final_state": 0.63}}, {"atom": "O272", "place": "2.7 Å into the amorphous Al₂O₃ from interface 1", "bonds_angstrom": {"Al199": 1.798, "Al186": 1.811, "Al271": 1.845}, "bond_angles_degrees": [110, 122, 123], "iao_charge": -0.89, "O 1s shift, eV": {"HSE06": 0.32, "r²SCAN": 0.29, "PBEsol": 0.29}, "parts_of_PBEsol's_shift_eV": {"initial_state": 0.29, "final_state": 0.0}}], "with_the_defect": [{"charge": "0", "net_spin_moment_mu_B": 0, "Fermi levels at which our DFT code's HSE06 has it lowest of the charges that stayed at the defect, in eV over the valence edge of Al₀.₂₅Ga₀.₇₅N where that layer comes nearest, in a gap of 3.71 eV": [0.0, 3.71], "place": "0.2 Å into the Al₀.₂₅Ga₀.₇₅N from interface 1", "new_bonds_angstrom": {"Ga144–F286": 1.84, "Al199–F286": 1.96}, "atoms_with_a_hole": [{"atom": "F286", "which": "added", "place": "0.7 Å into the amorphous Al₂O₃ from interface 1", "bonds_angstrom": {"Ga144": 1.835, "Al199": 1.963}, "bond_angles_degrees": [136], "iao_charge": -0.48, "F 1s binding energy from the valence edge of Al₀.₂₅Ga₀.₇₅N, eV": {"HSE06": 683.16, "r²SCAN": 683.82, "PBEsol": 683.99}}, {"atom": "Ga144", "which": "bonded to the added F", "place": "1.1 Å into the Al₀.₂₅Ga₀.₇₅N from interface 1", "bonds_angstrom": {"F286": 1.835, "N135": 1.923, "N126": 1.926, "N130": 1.929}, "iao_charge": 0.98, "Ga 2p shift, eV": {"HSE06": 0.52, "r²SCAN": 0.5, "PBEsol": 0.46}, "parts_of_PBEsol's_shift_eV": {"initial_state": 0.15, "final_state": 0.31}, "change_eV": {"HSE06": 0.73, "r²SCAN": 0.68, "PBEsol": 0.65}, "parts_of_PBEsol's_change_eV": {"initial_state": 0.34, "final_state": 0.31}}, {"atom": "Al199", "which": "bonded to the added F", "place": "1.8 Å into the amorphous Al₂O₃ from interface 1", "bonds_angstrom": {"O261": 1.768, "O272": 1.828, "O160": 1.854, "O163": 1.899, "F286": 1.963}, "iao_charge": 1.34, "Al 2p shift, eV": {"HSE06": 1.22, "r²SCAN": 1.22, "PBEsol": 1.1}, "parts_of_PBEsol's_shift_eV": {"initial_state": 0.43, "final_state": 0.67}, "change_eV": {"HSE06": 0.04, "r²SCAN": 0.04, "PBEsol": 0.02}, "parts_of_PBEsol's_change_eV": {"initial_state": -0.02, "final_state": 0.04}}, {"atom": "O272", "which": "3.2 Å from the defect's centre", "place": "2.9 Å into the amorphous Al₂O₃ from interface 1", "bonds_angstrom": {"Al186": 1.788, "Al271": 1.801, "Al199": 1.828}, "bond_angles_degrees": [110, 122, 127], "iao_charge": -0.89, "O 1s shift, eV": {"HSE06": 0.03, "r²SCAN": 0.01, "PBEsol": 0.01}, "parts_of_PBEsol's_shift_eV": {"initial_state": -0.14, "final_state": 0.15}, "change_eV": {"HSE06": -0.29, "r²SCAN": -0.28, "PBEsol": -0.28}, "parts_of_PBEsol's_change_eV": {"initial_state": -0.43, "final_state": 0.15}}], "near_atoms_angstrom": {"Ga144": [-0.13, -0.18, -0.89], "F286": [0.13, 0.18, 0.89], "N130": [0.36, 1.62, -1.41], "N135": [1.23, -1.49, -1.26], "N126": [-1.96, -0.69, -1.22], "Al199": [0.33, 1.79, 1.99], "O160": [-1.12, 2.48, 1.05], "Al148": [2.04, 2.04, -0.66], "O163": [2.01, 2.08, 1.15], "Ga145": [-1.03, 2.83, -0.77], "O272": [0.28, 0.4, 3.18], "Ga136": [3.0, -1.08, -0.51], "Ga150": [0.76, -3.27, -0.69], "Al147": [-2.39, -2.47, -0.7], "Al115": [0.33, 1.58, -3.28], "Ga120": [1.22, -1.5, -3.22], "N99": [-0.14, -0.19, -3.8], "Ga111": [-1.94, -0.72, -3.22], "Al186": [1.74, -0.5, 3.66]}, "PBEsol's initial-state changes of the near atoms' lines, with no hole, eV": {"Ga144 2p": 0.34, "N130 1s": 0.11, "N135 1s": 0.24, "N126 1s": 0.31, "Al199 2p": -0.02, "O160 1s": -0.23, "Al148 2p": 0.01, "O163 1s": -0.26, "Ga145 2p": 0.01, "O272 1s": -0.43, "Ga136 2p": 0.08, "Ga150 2p": 0.08, "Al147 2p": 0.11, "Al115 2p": 0.06, "Ga120 2p": 0.16, "N99 1s": 0.17, "Ga111 2p": 0.18, "Al186 2p": -0.18}}], "agreement_of_the_functionals_on_the_changes": {"margin": 0.1, "all methods": {"on_each_atom's_sign": {"agree": 2, "disagree": 0, "too_close_to_tell": 1}, "on_each_pair's_order": {"agree": 3, "disagree": 0}}, "r²SCAN against HSE06": {"on_each_atom's_sign": {"agree": 2, "disagree": 0, "too_close_to_tell": 1}, "on_each_pair's_order": {"agree": 3, "disagree": 0}, "mean_difference": -0.0133, "mean_absolute_difference_as_percent_of_the_mean_size": 5.7, "mean_absolute_difference_in_changes_between_atoms_as_percent_of_their_mean_size": 5.9}, "PBEsol against HSE06": {"on_each_atom's_sign": {"agree": 2, "disagree": 0, "too_close_to_tell": 1}, "on_each_pair's_order": {"agree": 3, "disagree": 0}, "mean_difference": -0.03, "mean_absolute_difference_as_percent_of_the_mean_size": 10.4, "mean_absolute_difference_in_changes_between_atoms_as_percent_of_their_mean_size": 8.8}}, "median minutes for one hole on 32 CPUs, with each functional starting from the last one's orbitals": {"PBEsol": 4.7, "r²SCAN": 5.2, "HSE06": 42.4}, "run_times": ["single points of the ground state in VASP, in PBEsol, then r²SCAN, then HSE06, 2 runs (285 atoms): 2,915 to 4,075 s each on 32 vCPUs (AMD EPYC, Intel Xeon).", "single points with a core hole in VASP, in PBEsol, then r²SCAN, then HSE06, 15 runs (285 atoms): 2,008 to 20,908 s each on 32 vCPUs (AMD EPYC, Intel Xeon)."]}